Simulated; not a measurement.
{"formula": "Ta7Co6", "space_group": "R-3m", "property": "a calculation that gave no result", "of": {"calculation": "a slab", "settings": {"faces": 3, "most_electrons": 2100, "hybrid_electrons": 1200, "states": true, "thickness": 12, "hybrid": false}, "face": "(1 0 -1 1)", "cut": "1 of 2"}, "method": {"name": "a slab, for the crystal as relaxed in r²SCAN", "program": "dft"}, "notes": ["The remaining notes are on the crystal's structure and ground state.", "r²SCAN puts the magnetic metals Cr, Fe and Co too low in energy beside many of their compounds, so one that has been made can seem unstable, most of all where that element is among its competing phases."], "caution": "The crystal's structure or ground state is in some doubt; see the notes after the results.", "structure": {"cell": {"a": 4.94, "c": 26.118}, "sites": [["Ta", "3a", 0, 0, 0], ["Ta", "6c", 0, 0, 0.1658], ["Ta", "6c", 0, 0, 0.346], ["Ta", "6c", 0, 0, 0.4501], ["Co", "18h", 0.1627, 0.8373, 0.7449]], "relaxed_in": "r²SCAN", "starting_structure": "a calculated one from the Materials Project"}, "ground_state": {"method": "r²SCAN", "program": "dft", "energy_above_hull_meV_per_atom": 51, "magnetic_order": "ferrimagnetic", "kind_of_order_is_decided_in_this_method": false}, "notes_on_the_results": {"notes": ["The slab of (1 0 -1 1) gave no values. A run needed more time or memory than it was given.", "The remaining notes are on the crystal's structure and ground state.", "The magnetic order is undecided, since the lowest states are too close to rank with confidence. DFT often gives a metal weak moments that the real one lacks, so this one's may not be real.", "In its magnetic order, a distortion strains the crystal by up to 0.6%, which is averaged out in the structure that is given."]}, "run_times": {"this_calculation": ["The learned potential PET-OMat, first guess at the structure, which DFT may not use (13 atoms): 10 s on 4 vCPUs (AMD EPYC).", "The learned potential PET-OMat, screening and relaxations of candidate slabs, 3 runs (at most 96 atoms): from 88 s (1 face) to 4.0 min (13 faces) on 16 vCPUs (AMD EPYC), summing to 7.6 min.", "r²SCAN relaxation in a fixed cell, with its SCF unconverged, 7 runs (spin-polarised, cell with vacuum): from 15 min (39 atoms, 32 k-points) to 7.7 h (78 atoms, 16 k-points) on 16 vCPUs (AMD EPYC), summing to 21 h.", "r²SCAN relaxation in a fixed cell (26 atoms, 64 k-points, spin-polarised, cell with vacuum, 5 steps): 52 min on 32 vCPUs (AMD EPYC).", "r²SCAN single point, 2 runs (spin-polarised): 1.9 min (13 atoms, 968 k-points) and 2.7 min (26 atoms, 121 k-points, cell with vacuum) on 16 vCPUs (AMD EPYC).", "r²SCAN relaxation in a fixed cell, unfinished, 2 runs (39 atoms, 32 k-points, spin-polarised, cell with vacuum): 5.0 h each on 32 vCPUs (AMD EPYC).", "r²SCAN relaxation in a fixed cell, out of memory, 2 runs (78 atoms, 16 k-points, spin-polarised, cell with vacuum): 3 to 5 s each on 32 vCPUs (AMD EPYC).", "Together these used 692 vCPU-hours."]}}